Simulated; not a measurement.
{"material": "Nb₅Si₃ on AlN(0001)", "family": "contacts to nitride semiconductors", "design": {"semiconductor": "AlN", "face": "(0001)", "contact": "Nb5Si3"}, "name": "Nb₅Si₃ on AlN(0001)", "semiconductor": "AlN", "semiconductor_face": "(0001)", "contact": "Nb5Si3", "contact_structure": "relaxed from COD 1528784", "contact_space_group": "I4/mcm", "spin": "none, so any magnetic order is left out", "terminating_element": null, "segregated_element": null, "method": "Periodic cells of alternating semiconductor and contact, each with two interfaces and its own orientation of the contact, which takes the strain. The learned potential PET-MAD chose each cell's endings and arrangement. Our DFT code then relaxed all but the semiconductor's middle in r²SCAN (PAW, 480 eV). A barrier joins r²SCAN's Fermi level to the bulk's HSE06 band edges through the electrostatic potential in that middle, with spin–orbit coupling in the valence edge. It is the named face's, and the interface energy is the mean of that face's and the opposite one's. The interface energy is against the bulk semiconductor and the strained contact, whose strain energy is the learned potential's, at the chemical potentials given, which are in the middle of any range that is left free, and against the pure element for any added atoms. That with no reservoir has each cell at the potentials that favour it least, of those that the two crystals allow. A relaxation has settled once its forces are under 0.12 eV/Å and the next step promises under 0.03 eV, or once they are under 0.35 eV/Å and two steps have gained under 0.03 eV.", "check_against_measurements": {"summary": "This method failed its comparison with measurements on such contacts. Against published electron barriers of 13 contacts on GaN and AlN, it was 1.16 eV off (root mean square), though studies of n-type and p-type layers differ by more than that among themselves. Within one study, the difference between two contacts was 1.00 eV off, which is worse than the 0.42 eV of predicting none. AlGaN₂, BN, most compounds and interface energies are unchecked. That comparison came before the search was made to favour stoichiometric faces, and a rerun of most of its cases was still worse than predicting none. The calculated gaps of GaN and AlN are 3.15 and 5.61 eV, against a measured 3.43 (Liu et al., MRS Proceedings) and 6.02 (Physical Review B 82, 075208, 2010). So these values are this method's, and aren't known to be a real contact's.", "properties": {}}, "notes": ["with one cell, the barrier is that of the arrangement found, and another search could give a different one", "on this polar face the barrier is rough, as the potential's slope in the semiconductor's middle is followed in a straight line to the face", "every interface is clean and at 0 K; the search lets the outer 3 to 4 Å of each crystal mix, which for a reactive metal can take up most or all of the contact, as that may be only 11 Å thick", "the search is short and can miss the lowest arrangement, and the barriers have no image lowering or band bending", "the k-mesh is shifted to leave out the zone's centre, so states at a band's very edge aren't sampled; a negative barrier means that the Fermi level lies in the band, and its size is rough", "VASP supplied the band edges' small steps from the k-mesh to the true extrema, and the spin–orbit shift", "in choosing the cells, any more or less N than a stoichiometric face has was priced at whichever end of the semiconductor's range of chemical potentials favours it least", "the search could add or remove outer atoms, so the element that meets the contact needn't be the one that usually ends this face"], "electron_barrier_eV": 2.56, "hole_barrier_eV": 3.04, "hse06_band_gap_eV": 5.61, "interface_energy_J_per_m2": 2.72, "interface_energy_with_no_reservoir_J_per_m2": 2.98, "values_are": "means over the cells", "cells_without_a_result": 0, "barrier_standard_error_eV": 0.27, "barrier_standard_error_is": "from the 0.27 eV by which such a contact's cells usually scatter", "chemical_potentials_against_the_elements_eV": {"Al": -1.63, "N": -1.63, "Nb": -0.59, "Si": -0.98}, "cells": [{"contact_face": "(103)", "contact_strains_percent": [-5.7, -6.7], "area_angstrom2": 66.8, "formula": "Al72N72Nb38Si25", "electron_barrier_eV": 2.56, "hole_barrier_eV": 3.04, "interface_energy_J_per_m2": 2.72, "rough_electron_barrier_at_the_opposite_face_eV": 2.4, "k_mesh": [4, 4, 1], "largest_force_eV_per_angstrom": 0.069, "relaxation_settled": true, "thickest_mixed_layer_angstrom": 0.0, "contact_atoms": 63, "contact_atoms_over_3.6_angstrom_from_the_semiconductors": 45, "structure_from_the_learned_potential": {"lattice_angstrom": [[-6.212, 0.0, 0.0], [3.106, -10.759, 0.0], [0.028, 1.704, 37.264]], "species": ["Si", "Nb", "Nb", "Nb", "Si", "Si", "Nb", "Nb", "Si", "Nb", "Nb", "Nb", "Nb", "Si", "Nb", "Si", "Si", "N", "N", "N", "N", "N", "N", "N", "N", "Al", "Al", "Al", "Al", "Al", "Al", "Al", "Al", "N", "N", "N", "N", "N", "N", "N", "N", "Al", "Al", "Al", "Al", "Al", "Al", "Al", "Al", "N", "N", "N", "N", "N", "N", "N", "N", "Al", "Al", "Al", "Al", "Al", "Al", "Al", "Al", "N", "N", "N", "N", "N", "N", "N", "N", "Al", "Al", "Al", "Al", "Al", "Al", "Al", "Al", "N", "N", "N", "N", "N", "N", "N", "N", "Al", "Al", "Al", "Al", "Al", "Al", "Al", "Al", "N", "N", "N", "N", "N", "N", "N", "N", "Al", "Al", "Al", "Al", "Al", "Al", "Al", "Al", "N", "N", "N", "N", "N", "N", "N", "N", "Al", "Al", "Al", "Al", "Al", "Al", "Al", "Al", "N", "N", "N", "N", "N", "N", "N", "N", "Al", "Al", "Al", "Al", "Al", "Al", "Al", "Al", "N", "N", "N", "N", "N", "N", "N", "N", "Al", "Al", "Al", "Al", "Al", "Al", "Al", "Al", "Si", "Si", "Nb", "Nb", "Si", "Nb", "Si", "Nb", "Nb", "Nb", "Si", "Nb", "Si", "Nb", "Si", "Nb", "Nb", "Nb", "Si", "Nb", "Si", "Nb", "Si", "Nb", "Nb", "Nb", "Si", "Nb", "Si", "Nb", "Si", "Nb", "Nb", "Nb", "Si", "Nb", "Si", "Nb", "Si", "Nb", "Nb", "Nb", "Si", "Nb", "Si", "Nb"], "cartesian_positions_angstrom": [[-0.615, -9.103, -15.137], [-3.91, -5.779, -15.096], [-2.945, -8.36, -14.764], [-5.01, -0.339, -14.208], [0.872, -7.623, -14.125], [-2.897, -1.736, -14.05], [-1.868, -4.053, -13.942], [1.319, -10.163, -13.808], [-2.085, -6.462, -13.304], [-4.861, -3.186, -13.11], [-1.018, -8.551, -12.528], [0.2, -5.616, -12.503], [-1.045, -1.983, -12.297], [-3.476, -5.118, -12.06], [-3.979, -7.76, -12.046], [-3.028, -10.254, -12.029], [-3.244, -0.272, -12.002], [-4.683, -2.694, -10.376], [-0.008, -5.41, -10.36], [-1.51, -8.105, -10.299], [-1.526, -2.629, -10.313], [-3.119, -5.346, -10.268], [3.098, -10.752, -10.242], [-3.155, -0.051, -10.218], [1.614, -8.079, -10.114], [0.014, -3.598, -9.764], [-3.115, -3.506, -9.746], [-1.541, -6.296, -9.732], [-4.707, -0.98, -9.653], [0.015, -8.972, -9.633], [1.519, -6.237, -9.61], [-1.56, -0.895, -9.598], [-3.026, -8.974, -9.558], [-0.006, -3.596, -7.842], [-3.104, -3.573, -7.835], [-1.557, -6.28, -7.828], [-4.673, -0.91, -7.777], [0.005, -8.978, -7.763], [1.546, -6.263, -7.76], [-1.555, -0.885, -7.752], [-3.082, -8.975, -7.715], [-1.55, -2.702, -7.19], [-3.098, -5.363, -7.191], [-4.666, -2.711, -7.189], [-0.017, -5.369, -7.179], [1.558, -8.068, -7.156], [-3.122, -0.008, -7.146], [-1.535, -8.055, -7.146], [-6.207, -0.01, -7.126], [-1.546, -8.062, -5.268], [-3.102, -5.376, -5.297], [-4.661, -2.698, -5.295], [1.554, -8.069, -5.274], [-0.006, -5.376, -5.29], [-1.553, -2.694, -5.296], [-3.112, -0.004, -5.27], [0.0, -0.006, -5.257], [-3.103, -8.964, -4.669], [1.552, -6.272, -4.68], [-0.002, -3.587, -4.675], [0.002, -8.966, -4.666], [-1.554, -6.27, -4.67], [-3.106, -3.587, -4.678], [-4.66, -0.907, -4.666], [-1.556, -0.903, -4.67], [-3.106, -8.966, -2.781], [1.553, -6.276, -2.781], [0.0, -3.586, -2.781], [0.0, -8.966, -2.781], [-1.553, -6.276, -2.781], [-3.106, -3.586, -2.781], [-4.659, -0.897, -2.781], [-1.553, -0.897, -2.781], [-1.553, -8.069, -2.193], [-3.106, -5.38, -2.193], [-4.659, -2.69, -2.193], [1.553, -8.069, -2.193], [0.0, -5.38, -2.193], [-1.553, -2.69, -2.193], [-3.106, 0.0, -2.193], [0.0, 0.0, -2.193], [-1.553, -8.069, -0.294], [-3.106, -5.38, -0.294], [-4.659, -2.69, -0.294], [1.553, -8.069, -0.294], [0.0, -5.38, -0.294], [-1.553, -2.69, -0.294], [-3.106, 0.0, -0.294], [0.0, 0.0, -0.294], [-3.106, -8.966, 0.294], [1.553, -6.276, 0.294], [0.0, -3.586, 0.294], [0.0, -8.966, 0.294], [-1.553, -6.276, 0.294], [-3.106, -3.586, 0.294], [-4.659, -0.897, 0.294], [-1.553, -0.897, 0.294], [-3.106, -8.966, 2.193], [1.553, -6.276, 2.193], [0.0, -3.586, 2.193], [0.0, -8.966, 2.193], [-1.553, -6.276, 2.193], [-3.106, -3.586, 2.193], [-4.659, -0.897, 2.193], [-1.553, -0.897, 2.193], [-1.553, -8.069, 2.781], [-3.106, -5.38, 2.781], [-4.659, -2.69, 2.781], [1.553, -8.069, 2.781], [0.0, -5.38, 2.781], [-1.553, -2.69, 2.781], [-3.106, 0.0, 2.781], [0.0, 0.0, 2.781], [-1.549, -8.082, 4.683], [-3.107, -5.379, 4.701], [-4.663, -2.682, 4.699], [1.554, -8.074, 4.691], [0.002, -5.38, 4.685], [-1.556, -2.685, 4.681], [-3.105, 0.003, 4.701], [-0.002, 0.005, 4.695], [-3.102, -8.961, 5.277], [1.547, -6.288, 5.257], [-0.01, -3.585, 5.244], [0.003, -8.962, 5.282], [-1.546, -6.295, 5.242], [-3.103, -3.576, 5.249], [-4.662, -0.882, 5.269], [-1.551, -0.895, 5.264], [-1.538, -6.309, 7.135], [-0.024, -3.583, 7.157], [1.544, -6.293, 7.177], [-1.548, -0.905, 7.182], [-3.102, -3.566, 7.176], [-4.666, -0.876, 7.197], [-3.098, -8.952, 7.2], [0.012, -8.959, 7.212], [-3.083, -5.398, 7.634], [-4.686, -2.684, 7.679], [-0.021, -5.383, 7.701], [0.019, -10.755, 7.745], [3.084, -10.734, 7.768], [-1.548, -2.678, 7.756], [1.568, -8.08, 7.786], [-1.546, -8.071, 7.807], [-3.058, -5.402, 9.498], [-4.709, -2.693, 9.602], [-0.024, -5.374, 9.602], [-3.074, -0.018, 9.66], [3.061, -10.733, 9.678], [1.593, -8.075, 9.791], [-1.524, -8.075, 9.76], [-1.56, -2.69, 9.795], [-3.171, -3.616, 10.064], [1.567, -6.222, 10.058], [-4.673, -0.894, 10.11], [0.026, -3.632, 10.292], [0.023, -9.005, 10.331], [-1.548, -6.244, 10.34], [-1.547, -0.865, 10.389], [-3.031, -8.984, 10.504], [-3.646, -5.025, 12.113], [-1.773, -10.825, 12.384], [-1.786, -3.281, 12.498], [1.386, -7.252, 12.728], [0.928, -9.888, 12.832], [-4.788, -2.559, 12.818], [0.218, -4.885, 12.912], [-1.832, -6.327, 13.35], [-2.941, -9.056, 13.624], [-0.725, -0.904, 14.007], [-0.557, -8.396, 13.961], [-3.946, -4.622, 14.63], [-2.852, -2.319, 14.68], [-0.78, -10.778, 14.724], [-3.639, -7.115, 15.017], [-0.734, -3.746, 15.109], [0.252, -6.442, 15.451], [1.221, -9.065, 15.805], [-2.051, -5.728, 15.923], [-4.92, -2.054, 16.296], [-2.878, -10.48, 16.281], [-1.772, -8.182, 16.39], [1.013, -4.509, 16.855], [-1.852, -1.142, 16.847], [-2.87, -3.804, 17.265], [-3.849, -6.454, 17.648], [-0.562, -3.107, 17.716], [-0.823, -10.197, 18.01], [0.256, -7.876, 18.092], [-0.833, -5.555, 18.242], [-3.657, -1.878, 18.579], [2.366, -9.303, 18.571], [0.241, -1.179, 19.012], [-4.992, -3.822, 19.464], [-2.075, -0.48, 19.448], [-1.793, -7.577, 19.795], [-2.885, -5.254, 19.925], [-1.801, -2.926, 20.013], [-2.046, -10.018, 20.325], [1.215, -6.684, 20.393], [0.251, -9.329, 20.8], [-3.873, -1.242, 21.181], [-3.629, -8.642, 21.204], [-0.848, -4.935, 21.606], [0.26, -2.636, 21.767], [-0.774, -0.335, 21.714]]}, "structure_relaxed_in_r2scan": {"lattice_angstrom": [[-6.212, 0.0, 0.0], [3.106, -10.759, 0.0], [0.044, 1.754, 37.343]], "species": ["Si", "Nb", "Nb", "Nb", "Si", "Si", "Nb", "Nb", "Si", "Nb", "Nb", "Nb", "Nb", "Si", "Nb", "Si", "Si", "N", "N", "N", "N", "N", "N", "N", "N", "Al", "Al", "Al", "Al", "Al", "Al", "Al", "Al", "N", "N", "N", "N", "N", "N", "N", "N", "Al", "Al", "Al", "Al", "Al", "Al", "Al", "Al", "N", "N", "N", "N", "N", "N", "N", "N", "Al", "Al", "Al", "Al", "Al", "Al", "Al", "Al", "N", "N", "N", "N", "N", "N", "N", "N", "Al", "Al", "Al", "Al", "Al", "Al", "Al", "Al", "N", "N", "N", "N", "N", "N", "N", "N", "Al", "Al", "Al", "Al", "Al", "Al", "Al", "Al", "N", "N", "N", "N", "N", "N", "N", "N", "Al", "Al", "Al", "Al", "Al", "Al", "Al", "Al", "N", "N", "N", "N", "N", "N", "N", "N", "Al", "Al", "Al", "Al", "Al", "Al", "Al", "Al", "N", "N", "N", "N", "N", "N", "N", "N", "Al", "Al", "Al", "Al", "Al", "Al", "Al", "Al", "N", "N", "N", "N", "N", "N", "N", "N", "Al", "Al", "Al", "Al", "Al", "Al", "Al", "Al", "Si", "Si", "Nb", "Nb", "Si", "Nb", "Si", "Nb", "Nb", "Nb", "Si", "Nb", "Si", "Nb", "Si", "Nb", "Nb", "Nb", "Si", "Nb", "Si", "Nb", "Si", "Nb", "Nb", "Nb", "Si", "Nb", "Si", "Nb", "Si", "Nb", "Nb", "Nb", "Si", "Nb", "Si", "Nb", "Si", "Nb", "Nb", "Nb", "Si", "Nb", "Si", "Nb"], "cartesian_positions_angstrom": [[-0.655, -9.145, -15.135], [-3.942, -5.778, -15.113], [-2.982, -8.371, -14.78], [-5.032, -0.374, -14.151], [0.834, -7.632, -14.146], [-2.91, -1.733, -14.057], [-1.9, -4.075, -13.95], [1.295, -10.183, -13.823], [-2.152, -6.474, -13.281], [-4.907, -3.24, -13.215], [-1.069, -8.567, -12.552], [0.14, -5.628, -12.511], [-1.079, -2.052, -12.288], [-3.526, -5.145, -12.029], [-4.031, -7.784, -12.082], [-3.092, -10.298, -12.001], [-3.216, -0.316, -11.999], [-4.687, -2.694, -10.29], [-0.018, -5.405, -10.338], [-1.495, -8.105, -10.256], [-1.523, -2.629, -10.275], [-3.118, -5.331, -10.247], [3.095, -10.745, -10.202], [-3.158, -0.056, -10.213], [1.616, -8.061, -10.109], [0.012, -3.607, -9.748], [-3.11, -3.505, -9.73], [-1.544, -6.295, -9.745], [-4.712, -0.974, -9.639], [0.029, -8.964, -9.649], [1.519, -6.229, -9.634], [-1.561, -0.892, -9.6], [-3.02, -8.96, -9.584], [-0.009, -3.597, -7.802], [-3.101, -3.572, -7.797], [-1.558, -6.278, -7.807], [-4.672, -0.902, -7.746], [0.013, -8.981, -7.75], [1.547, -6.26, -7.75], [-1.555, -0.885, -7.733], [-3.081, -8.97, -7.711], [-1.55, -2.7, -7.185], [-3.098, -5.364, -7.195], [-4.667, -2.708, -7.193], [-0.017, -5.372, -7.183], [1.563, -8.063, -7.173], [-3.119, -0.004, -7.147], [-1.532, -8.056, -7.165], [-6.208, -0.0, -7.134], [-1.544, -8.061, -5.267], [-3.102, -5.375, -5.286], [-4.661, -2.695, -5.282], [1.556, -8.065, -5.271], [-0.005, -5.377, -5.279], [-1.552, -2.69, -5.279], [-3.11, -0.001, -5.258], [-0.0, -0.0, -5.25], [-3.102, -8.96, -4.68], [1.554, -6.271, -4.688], [-0.001, -3.587, -4.683], [0.004, -8.962, -4.677], [-1.553, -6.271, -4.68], [-3.106, -3.586, -4.686], [-4.66, -0.905, -4.676], [-1.555, -0.9, -4.676], [-3.106, -8.966, -2.781], [1.553, -6.276, -2.781], [0.0, -3.586, -2.781], [0.0, -8.966, -2.781], [-1.553, -6.276, -2.781], [-3.106, -3.586, -2.781], [-4.659, -0.897, -2.781], [-1.553, -0.897, -2.781], [-1.553, -8.069, -2.193], [-3.106, -5.38, -2.193], [-4.659, -2.69, -2.193], [1.553, -8.069, -2.193], [0.0, -5.38, -2.193], [-1.553, -2.69, -2.193], [-3.106, 0.0, -2.193], [0.0, 0.0, -2.193], [-1.553, -8.069, -0.294], [-3.106, -5.38, -0.294], [-4.659, -2.69, -0.294], [1.553, -8.069, -0.294], [0.0, -5.38, -0.294], [-1.553, -2.69, -0.294], [-3.106, 0.0, -0.294], [0.0, 0.0, -0.294], [-3.106, -8.966, 0.294], [1.553, -6.276, 0.294], [0.0, -3.586, 0.294], [0.0, -8.966, 0.294], [-1.553, -6.276, 0.294], [-3.106, -3.586, 0.294], [-4.659, -0.897, 0.294], [-1.553, -0.897, 0.294], [-3.106, -8.966, 2.193], [1.553, -6.276, 2.193], [0.0, -3.586, 2.193], [0.0, -8.966, 2.193], [-1.553, -6.276, 2.193], [-3.106, -3.586, 2.193], [-4.659, -0.897, 2.193], [-1.553, -0.897, 2.193], [-1.553, -8.069, 2.781], [-3.106, -5.38, 2.781], [-4.659, -2.69, 2.781], [1.553, -8.069, 2.781], [0.0, -5.38, 2.781], [-1.553, -2.69, 2.781], [-3.106, 0.0, 2.781], [0.0, 0.0, 2.781], [-1.549, -8.081, 4.674], [-3.104, -5.382, 4.687], [-4.661, -2.686, 4.687], [1.555, -8.077, 4.681], [0.002, -5.382, 4.675], [-1.554, -2.688, 4.674], [-3.104, -0.001, 4.687], [-0.001, 0.002, 4.682], [-3.1, -8.967, 5.284], [1.549, -6.29, 5.266], [-0.008, -3.589, 5.259], [0.003, -8.968, 5.287], [-1.545, -6.296, 5.258], [-3.102, -3.582, 5.261], [-4.662, -0.886, 5.279], [-1.549, -0.897, 5.274], [-1.537, -6.311, 7.142], [-0.018, -3.591, 7.158], [1.547, -6.295, 7.164], [-1.544, -0.906, 7.176], [-3.102, -3.579, 7.168], [-4.666, -0.883, 7.185], [-3.094, -8.965, 7.186], [0.009, -8.972, 7.193], [-3.085, -5.404, 7.677], [-4.678, -2.687, 7.71], [-0.013, -5.39, 7.739], [0.016, -10.764, 7.772], [3.09, -10.741, 7.804], [-1.548, -2.684, 7.774], [1.569, -8.089, 7.794], [-1.544, -8.082, 7.826], [-3.062, -5.409, 9.532], [-4.69, -2.688, 9.605], [-0.005, -5.374, 9.624], [-3.074, -0.026, 9.661], [3.076, -10.741, 9.699], [1.59, -8.09, 9.719], [-1.516, -8.084, 9.746], [-1.561, -2.697, 9.745], [-3.159, -3.619, 10.101], [1.574, -6.257, 10.126], [-4.661, -0.896, 10.187], [0.025, -3.613, 10.288], [0.037, -9.005, 10.339], [-1.535, -6.268, 10.359], [-1.538, -0.883, 10.396], [-3.052, -8.958, 10.51], [-3.687, -4.975, 12.174], [-1.7, -10.817, 12.466], [-1.784, -3.25, 12.595], [1.366, -7.201, 12.838], [0.897, -9.874, 12.804], [-4.858, -2.548, 12.928], [0.205, -4.874, 12.962], [-1.83, -6.288, 13.368], [-2.953, -9.06, 13.671], [-0.717, -0.866, 14.065], [-0.566, -8.367, 14.004], [-3.952, -4.59, 14.701], [-2.88, -2.272, 14.71], [-0.799, -10.718, 14.838], [-3.638, -7.11, 15.07], [-0.76, -3.704, 15.152], [0.252, -6.406, 15.524], [1.214, -9.046, 15.901], [-2.052, -5.699, 15.971], [-4.919, -2.012, 16.35], [-2.885, -10.453, 16.361], [-1.773, -8.153, 16.443], [1.005, -4.484, 16.93], [-1.88, -1.1, 16.876], [-2.88, -3.776, 17.317], [-3.843, -6.439, 17.73], [-0.575, -3.062, 17.767], [-0.837, -10.152, 18.105], [0.244, -7.84, 18.161], [-0.857, -5.526, 18.307], [-3.668, -1.852, 18.638], [2.364, -9.257, 18.626], [0.235, -1.152, 19.088], [-5.01, -3.802, 19.539], [-2.08, -0.448, 19.509], [-1.798, -7.536, 19.862], [-2.903, -5.223, 19.999], [-1.806, -2.904, 20.047], [-2.054, -9.988, 20.407], [1.191, -6.642, 20.462], [0.246, -9.3, 20.857], [-3.887, -1.217, 21.268], [-3.637, -8.602, 21.275], [-0.885, -4.913, 21.684], [0.224, -2.614, 21.832], [-0.798, -0.292, 21.783]]}}], "notes_on_the_results": {"notes": ["the search could add or remove atoms at the chemical potentials given, as if from a reservoir, and the interface energy includes what that gained; had the two crystals been their only source, with pure elements left over, the same cells would give 2.98 J/m², or less if those elements reacted in turn"]}, "run_times": ["structure search with the learned potential PET-MAD (207 atoms): 663 s on 16 vCPUs (Intel Xeon).", "r²SCAN relaxation in our DFT code (207 atoms): 183 s on 16 vCPUs (AMD EPYC).", "r²SCAN single point in our DFT code (207 atoms): 800 s on 16 vCPUs (AMD EPYC)."]}